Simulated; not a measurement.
{"formula": "Sr4Au3Zn", "space_group": "Pmm2", "property": "electric field gradients and quadrupole couplings", "method": {"name": "r²SCAN", "program": "dft", "known_error": "These runs use's own PAW data, which differ from the ground state's."}, "notes": ["The gradients are for atoms at rest. Vzz is the tensor's principal value of largest size. A coupling is the size of eQVzz/h, for the isotope's tabulated quadrupole moment Q (Stone, IAEA, INDC(NDS)-0833, 2021). A site's number counts its element's sites in the structure's order.", "Spin–orbit coupling is left out, which can move the gradients at and beside Au. In our tests it moved some heavy elements' by next to nothing, and Bi's in Bi₂Se₃ by over half."], "caution": "Some of these results are doubtful; see the notes after them.", "values": {"sites": {"Sr1": {"Vzz_1e21_V_per_m2": 1.01, "asymmetry": 0.44, "isotope": "87Sr", "quadrupole_coupling_size_MHz": 7.42, "highest_NQR_line_MHz": 1.22}, "Sr2": {"Vzz_1e21_V_per_m2": -1.75, "asymmetry": 0.04, "isotope": "87Sr", "quadrupole_coupling_size_MHz": 12.9, "highest_NQR_line_MHz": 2.16}, "Sr3": {"Vzz_1e21_V_per_m2": 1.93, "asymmetry": 0.62, "isotope": "87Sr", "quadrupole_coupling_size_MHz": 14.2, "highest_NQR_line_MHz": 2.29}, "Sr4": {"Vzz_1e21_V_per_m2": 2.72, "asymmetry": 0.5, "isotope": "87Sr", "quadrupole_coupling_size_MHz": 20.1, "highest_NQR_line_MHz": 3.28}, "Au1": {"Vzz_1e21_V_per_m2": 11.9, "asymmetry": 0.33, "Vzz_axis": "along a", "isotope": "197Au", "quadrupole_coupling_size_MHz": 157, "highest_NQR_line_MHz": 80.1}, "Au2": {"Vzz_1e21_V_per_m2": 11.5, "asymmetry": 0.5, "Vzz_axis": "along a", "isotope": "197Au", "quadrupole_coupling_size_MHz": 151, "highest_NQR_line_MHz": 78.9}, "Au3": {"Vzz_1e21_V_per_m2": 19.5, "asymmetry": 0.6, "Vzz_axis": "along a", "isotope": "197Au", "quadrupole_coupling_size_MHz": 257, "highest_NQR_line_MHz": 136}, "Zn": {"Vzz_1e21_V_per_m2": 4.0, "asymmetry": 0.54, "isotope": "67Zn", "quadrupole_coupling_size_MHz": 11.8, "highest_NQR_line_MHz": 3.37}}}, "structure": {"cell": {"a": 4.386, "b": 4.64, "c": 11.736}, "sites": [["Sr", "1a", 0, 0, 0], ["Sr", "1b", 0, 0.5, 0.2869], ["Sr", "1c", 0.5, 0, 0.5034], ["Sr", "1d", 0.5, 0.5, 0.7772], ["Au", "1a", 0, 0, 0.7196], ["Au", "1b", 0, 0.5, 0.5642], ["Au", "1c", 0.5, 0, 0.2047], ["Zn", "1d", 0.5, 0.5, 0.0819]], "relaxed_in": "r²SCAN", "starting_structure": "a calculated one from the Alexandria database"}, "ground_state": {"method": "r²SCAN", "program": "dft", "energy_above_hull_meV_per_atom": 4, "magnetic_order": "none"}, "notes_on_the_results": {"notes": ["By Löwdin's projections in the DFT code, Au1's d orbitals hold 9.71 electrons, and dxy + dx²−y² − (dxz + dyz)/2 − dz² is 0.00, with z along the axis of Vzz; Au2's d orbitals hold 9.71 electrons, and dxy + dx²−y² − (dxz + dyz)/2 − dz² is 0.00, with z along the axis of Vzz; Au3's d orbitals hold 9.71 electrons, and dxy + dx²−y² − (dxz + dyz)/2 − dz² is −0.01, with z along the axis of Vzz. These counts move charge from anions to cations, so they compare only between sites with like neighbours, and to about 0.03 electron. A positive imbalance makes Vzz more positive, but uneven p orbitals, which aren't counted, often outweigh it.", "The gradient at Au1, Au2 and Au3 is less sure than the known error says. Those of linear gold(I) were 11 to 38% too small, and those of square-planar gold(III) up to 1.9 mm/s off, most of all where the measured one is near zero.", "At Sr1, Sr2, Sr3, Sr4 and Zn, a coarser mesh of k-points may change the gradient by up to a quarter, or by 0.04 × 10²¹ V/m² where it is small."]}, "run_times": {"this_property": ["r²SCAN single point with electric field gradients (8 atoms, 1,680 k-points): 3.9 min on 4 vCPUs (Intel Xeon).", "r²SCAN single point with electric field gradients on a coarser k-mesh as a check (8 atoms, 792 k-points): 2.5 min on 4 vCPUs (Intel Xeon).", "r²SCAN single point (8 atoms, 384 k-points): 45 s on 4 vCPUs (AMD EPYC).", "Together these used 29 vCPU-minutes."]}}